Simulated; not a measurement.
{"material": "amorphous Hf₅₀Y₃₃Zr₁₇ oxynitride with 22% N", "nominal_atomic_percent": {"Hf": 18.85, "N": 13.71, "O": 48.6, "Y": 12.44, "Zr": 6.41}, "how_its_cells_were_made": "The learned potential PET-MAD-S 1.6 cooled 6 melts of about 100 atoms (starting temperature 4400 to 4500 K) at 98 to 99 K/ps, with its pressure corrected to DFT's, to 45% of their starting temperature, and then to 300 K in a few ps. VASP, in r²SCAN+rVV10 without spin, then relaxed each glass's atoms and volume at 0 K. Springs kept the hot anions from pairing. So fast a quench leaves more disorder than a real glass has, and the composition may really crystallise or unmix.", "cell": "Number 3 of 6. One cell's values scatter about the glass's.", "atoms_in_the_cell": {"Hf": 19, "N": 14, "O": 47, "Y": 12, "Zr": 6}, "structure": {"method": "A learned potential's quench, last relaxed in r²SCAN+rVV10 by our DFT code.", "cubic_cell_side_angstrom": 10.828, "positions_angstrom": {"Hf": [[0.17, 4.26, 5.21], [9.05, 9.7, 3.82], [8.56, 3.33, 7.27], [2.22, 10.23, 4.33], [5.43, 3.09, 5.26], [0.18, 0.97, 6.25], [5.75, 8.28, 5.77], [2.09, 6.99, 0.34], [6.68, 9.1, 1.43], [5.43, 0.1, 3.83], [3.38, 10.39, 0.53], [0.24, 5.29, 8.31], [8.46, 7.18, 10.3], [3.87, 8.13, 3.33], [0.64, 1.69, 2.32], [0.46, 7.45, 3.62], [8.82, 10.56, 9.15], [8.33, 0.76, 1.28], [7.53, 10.73, 6.37]], "N": [[6.3, 0.34, 1.87], [9.44, 7.8, 4.33], [3.6, 10.13, 2.6], [4.49, 4.02, 8.6], [5.95, 9.73, 7.28], [9.81, 5.01, 6.59], [0.33, 7.15, 1.57], [1.87, 9.12, 0.04], [8.66, 9.58, 1.76], [4.21, 9.82, 5.1], [9.58, 4.77, 3.46], [8.03, 1.33, 7.72], [7.05, 9.64, 4.5], [2.08, 8.25, 4.45]], "O": [[6.4, 4.05, 3.63], [6.73, 1.46, 4.93], [3.79, 6.11, 10.3], [9.5, 10.74, 5.47], [4.81, 8.6, 0.51], [2.44, 1.5, 8.32], [1.78, 3.83, 9.25], [1.65, 10.45, 6.32], [5.86, 7.79, 2.88], [4.57, 4.39, 1.55], [4.47, 10.72, 9.59], [5.03, 6.96, 7.4], [0.51, 7.45, 7.03], [10.03, 3.38, 8.8], [1.32, 5.7, 4.23], [4.65, 1.93, 6.83], [3.06, 8.66, 8.01], [6.77, 4.07, 6.45], [8.65, 9.33, 7.56], [10.1, 0.34, 0.11], [1.01, 1.05, 4.21], [7.31, 9.1, 10.21], [1.1, 6.69, 9.49], [9.49, 1.24, 2.87], [0.35, 9.68, 2.95], [7.51, 7.0, 1.32], [1.89, 4.89, 0.95], [4.36, 6.95, 4.88], [10.69, 0.29, 8.3], [9.58, 2.6, 5.56], [10.51, 2.93, 0.88], [4.57, 2.06, 3.53], [7.25, 3.8, 8.93], [3.68, 4.03, 5.36], [7.21, 6.87, 5.69], [9.37, 5.41, 0.33], [1.22, 3.41, 3.04], [6.53, 6.49, 9.7], [7.72, 1.22, 10.23], [7.61, 2.8, 1.57], [1.15, 2.74, 6.26], [1.77, 5.08, 6.96], [4.74, 2.4, 0.04], [1.97, 1.15, 0.83], [9.88, 8.7, 9.97], [9.17, 6.32, 8.68], [3.32, 6.7, 2.11]], "Y": [[0.96, 8.9, 8.54], [3.72, 10.69, 7.29], [0.78, 1.83, 9.73], [5.83, 1.83, 8.96], [2.71, 7.03, 6.4], [9.17, 7.32, 6.63], [7.79, 6.36, 3.62], [3.05, 4.68, 3.26], [8.63, 3.53, 10.52], [8.34, 2.93, 3.78], [5.24, 8.53, 9.08], [5.37, 6.39, 0.98]], "Zr": [[10.77, 4.9, 1.74], [3.45, 4.11, 10.44], [10.76, 9.24, 0.98], [2.88, 3.26, 7.34], [5.61, 2.61, 1.86], [5.95, 5.28, 8.07]]}}, "density": {"method": "The volume that VASP's r²SCAN+rVV10 gave after the learned potential's quench.", "known_error": "It was 4% from the measured density (root mean square) in 45 oxide glasses and dense films.", "g_per_cm3": 7.79}, "thermal_conductivity": {"method": "Calculated by the harmonic theory of Allen and Feldman, in r²SCAN+rVV10 without spin, by our plane-wave PAW DFT code. That relaxed the cell's atoms again at its volume, to 0.003 eV/Å, and found its force constants by perturbation theory, at 500 eV and Γ. They were interpolated to 4×4×4 wavevectors, with the long-ranged forces of the Born charges. A mode's diffusivity sums its couplings to the others by the heat flux, and we gave that sum's delta function a Gaussian's standard deviation of 1.1 meV, which is four spacings of the lower half of the modes. The modes have Bose–Einstein statistics, and the structure is frozen at every temperature. Anharmonicity, the long free paths of sound waves, any electrons' heat and a film's interfaces are left out.", "known_error": "It usually reads low, and it failed its check on films. For about 55 bulk oxide glasses at room temperature, it gave a median 0.8 of the measured value, and 0.65 to 1.1 for eight in ten. About a quarter of those were measured as diffusivities, which we multiplied by our own heat capacities. For 19 oxide and nitride films the median was 0.8 too, but that range was 0.5 to 1.6, and it predicted the changes between one laboratory's films no better than assuming none. In–Zn and In–Ga–Zn oxides read 0.45 to 0.75, and no oxide of Hf or Zr could be checked. Other temperatures are nearly unchecked, and the cold values can be much lower still, as Si₃N₄'s was at 100 K.", "at_300_k_w_per_m_k": 0.888, "along_x_y_and_z_at_300_k_w_per_m_k": [0.889, 0.859, 0.916], "by_temperature_w_per_m_k": {"100 K": 0.443, "150 K": 0.614, "200 K": 0.739, "250 K": 0.827, "300 K": 0.888, "400 K": 0.963, "500 K": 1.0, "600 K": 1.03}}, "dielectric_response": {"method": "Perturbation theory in r²SCAN+rVV10 by our DFT code, on a shifted 2×2×2 mesh, with the ions' part from the harmonic modes at Γ. One soft mode can dominate that part in a cell.", "known_error": "These weren't themselves checked against measurements. In 356 oxide cells both constants were a median 2% above those of a method in VASP, whose static constant erred by about 25% against measured oxides. That one was 1.6 to 1.8 times too high for five of nine films with much La or Zr, and only 0.4 to 0.6 of the four highest measured constants, those of Nb₂O₅, SrTa₂O₆, LaLuO₃ and a bismuth borate.", "electronic_dielectric_constant": 5.1, "static_dielectric_constant": 24.7, "mean_born_charges_e": {"Hf": 4.78, "N": -3.23, "O": -2.63, "Y": 3.95, "Zr": 5.07}}, "run_times": ["r²SCAN+rVV10 relaxation, perturbation theory with a field and Allen–Feldman sums in our DFT code (98 atoms): 567 s on 16 vCPUs (AMD EPYC)."]}